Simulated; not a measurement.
{"formula": "HfMnGa", "space_group": "P6_3/mmc", "property": "electric field gradients and quadrupole couplings", "method": {"name": "r²SCAN", "program": "dft", "known_error": "In our tests on 74 crystals, none a known magnet or with a U, 83 quadrupole couplings lay typically 10% from the measured ones, but small ones can be far off, and in four salts with nearly degenerate d orbitals Fe's Mössbauer splittings were mostly 1.6 to 3 times too large."}, "notes": ["The gradients are for atoms at rest. Vzz is the tensor's principal value of largest size. A coupling is the size of eQVzz/h, for the isotope's tabulated quadrupole moment Q (Stone, IAEA, INDC(NDS)-0833, 2021).", "Spin–orbit coupling is left out, which can move the gradients at and beside Hf. In our tests it moved some heavy elements' by next to nothing, and Bi's in Bi₂Se₃ by over half.", "The gradients are those of the magnetic state, whose order, uneven filling of the orbitals or slight distortion can give a site a gradient or an asymmetry that the structure's symmetry forbids. Where it makes a site's atoms differ, the largest is given. An NQR line leaves out the hyperfine field of that order, which would split it.", "The remaining notes are on the crystal's structure and ground state.", "r²SCAN can give a metal moments that are too large, or that the real one lacks, and can choose the wrong order.", "r²SCAN's large moments on Mn made several metals' volumes over 5% too large in our tests."], "caution": "Some of these results are doubtful; see the notes after them.", "values": {"sites": {"Hf": {"Vzz_1e21_V_per_m2": -21.0, "asymmetry": 0.15, "isotope": "177Hf", "quadrupole_coupling_size_MHz": 1711, "highest_NQR_line_MHz": 366}, "Mn": {"Vzz_1e21_V_per_m2": 7.0, "asymmetry": 0.03, "isotope": "55Mn", "quadrupole_coupling_size_MHz": 55.9, "highest_NQR_line_MHz": 16.8}, "Ga": {"Vzz_1e21_V_per_m2": 7.38, "asymmetry": 0.11, "Vzz_axis": "along c", "isotope": "69Ga", "quadrupole_coupling_size_MHz": 30.5, "highest_NQR_line_MHz": 15.3}}}, "structure": {"cell": {"a": 4.43, "c": 5.944}, "sites": [["Hf", "2a", 0, 0, 0], ["Mn", "2c", "1/3", "2/3", 0.25], ["Ga", "2d", "1/3", "2/3", 0.75]], "relaxed_in": "r²SCAN", "starting_structure": "a calculated one from the Alexandria database"}, "ground_state": {"method": "r²SCAN", "program": "dft", "energy_above_hull_meV_per_atom": 8, "magnetic_order": "antiferromagnetic"}, "notes_on_the_results": {"notes": ["By Löwdin's projections, Ga's p orbital along the axis of Vzz holds 0.88 electrons, and the two across it 0.98 each on average. These counts move charge from anions to cations, so they compare only between sites with like neighbours, and to about 0.03 electron. In our tests an imbalance of under 0.2 electron followed the gradient poorly.", "At Hf and Mn, a coarser mesh of k-points may change the gradient by up to a quarter, or by 0.04 × 10²¹ V/m² where it is small.", "The remaining notes are on the crystal's structure and ground state.", "In its magnetic order, a distortion strains the crystal by up to 0.4% and shifts atoms by up to 0.02 Å, which is averaged out in the structure that is given."]}, "run_times": {"this_property": ["r²SCAN single point with electric field gradients, 2 runs (12 atoms, spin-polarised): 37 s (450 k-points) and 82 s (960 k-points) on 16 vCPUs (Intel Xeon).", "r²SCAN single point (12 atoms, 450 k-points, spin-polarised): 36 s on 16 vCPUs (Intel Xeon).", "Together these used 41 vCPU-minutes."]}}